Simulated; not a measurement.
{"formula": "Nb4ZnC2Sb", "space_group": "P-6m2", "property": "electric field gradients and quadrupole couplings", "method": {"name": "r²SCAN", "program": "dft", "known_error": "In our tests on 74 crystals, 83 quadrupole couplings of various elements lay typically 10% from the measured ones, and within 25% four times in five, though small ones can be far off."}, "notes": ["The gradients are for atoms at rest. Vzz is the tensor's principal value of largest size. A coupling is the size of eQVzz/h, for the isotope's tabulated quadrupole moment Q (Stone, IAEA, INDC(NDS)-0833, 2021). A site's number counts its element's sites in the structure's order.", "Spin–orbit coupling is left out, which can move the gradients at and beside Sb. In our tests it moved some heavy elements' by next to nothing, and Bi's in Bi₂Se₃ by over half.", "At Nb1, Nb2, Zn and C, a coarser mesh of k-points may change the gradient by up to a quarter, or by 0.04 × 10²¹ V/m² where it is small."], "structure": {"cell": {"a": 3.256, "c": 13.242}, "sites": [["Nb", "2g", 0, 0, 0.336], ["Nb", "2h", "1/3", "2/3", 0.1617], ["Zn", "1a", 0, 0, 0], ["C", "2i", "2/3", "1/3", 0.2464], ["Sb", "1d", "1/3", "2/3", 0.5]], "relaxed_in": "r²SCAN", "starting_structure": "a calculated one from the Open Quantum Materials Database"}, "values": {"sites": {"Nb1": {"Vzz_1e21_V_per_m2": 1.87, "asymmetry": 0.0, "isotope": "93Nb", "quadrupole_coupling_size_MHz": 14.4, "highest_NQR_line_MHz": 2.41}, "Nb2": {"Vzz_1e21_V_per_m2": 1.94, "asymmetry": 0.0, "isotope": "93Nb", "quadrupole_coupling_size_MHz": 15.0, "highest_NQR_line_MHz": 2.5}, "Zn": {"Vzz_1e21_V_per_m2": -8.68, "asymmetry": 0.0, "isotope": "67Zn", "quadrupole_coupling_size_MHz": 25.6, "highest_NQR_line_MHz": 7.68}, "C": {"Vzz_1e21_V_per_m2": 0.08, "asymmetry": 0.0}, "Sb": {"Vzz_1e21_V_per_m2": -14.1, "asymmetry": 0.0, "Vzz_axis": "along c", "isotope": "121Sb", "quadrupole_coupling_size_MHz": 185, "highest_NQR_line_MHz": 55.5}}}, "ground_state": {"method": "r²SCAN", "program": "dft", "energy_above_hull_meV_per_atom": 107, "magnetic_order": "none"}, "notes_on_the_results": {"notes": ["By Löwdin's projections, Sb's p orbital along the axis of Vzz holds 1.27 electrons, and the two across it 1.10 each on average. These counts move charge from anions to cations, so they compare only between sites with like neighbours, and to about 0.03 electron. In our tests an imbalance of under 0.2 electron followed the gradient poorly."]}, "run_times": {"this_property": ["r²SCAN single point with electric field gradients (8 atoms, 4,375 k-points): 23 s on 16 vCPUs (Intel Xeon).", "r²SCAN single point with electric field gradients (8 atoms, 1,815 k-points): 65 s on 4 vCPUs (Intel Xeon).", "r²SCAN single point (8 atoms, 900 k-points): 26 s on 4 vCPUs (Intel Xeon).", "Together these used 12 vCPU-minutes."]}}